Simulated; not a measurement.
{"formula": "Ti8MnGe2", "space_group": "Immm", "property": "relaxed structure and formation energy", "method": {"name": "r²SCAN", "program": "dft", "known_error": "On magnetic metals in our tests, it missed measured formation enthalpies by 0.08 eV per atom and volumes by 2% on average. Its competing phases and elements may have used any of our builds. Put on one zero, their energies agreed within 0.13 meV per atom in nine of ten, but about one magnetic run in fifty ended in another state."}, "notes": ["A learned potential took the relaxation's first steps, and DFT finished it. No distortion of lower symmetry was looked for, except any that an order of spins or orbitals brings, so the crystal may be unstable against one.", "The hull is built from a list of measured and predicted phases of these elements, in the same method. Most of those were relaxed by a learned potential and then loosely by DFT, which in a few left the potential's cell as it was.", "In our tests the cohesive energies of 22 transition metals missed by 0.4 eV per atom on average, and a compound carries its elements' errors in proportion.", "The states at the Fermi level are averaged over about 0.1 eV.", "A label such as Ti1 counts that element's sites, in the structure's order.", "The formation energy is relative to ω-Ti (lower in r²SCAN than its usual form), antiferromagnetic δ-Mn (lower in r²SCAN than its usual form) and diamond Ge.", "Our list of phases has no other structure of this formula, so none was compared.", "r²SCAN can give a metal moments that are too large, or that the real one lacks, and can choose the wrong order."], "structure": {"cell": {"a": 4.528, "b": 5.984, "c": 12.926}, "sites": [["Ti", "4g", 0, 0.2595, 0], ["Ti", "4i", 0, 0, 0.1768], ["Ti", "8l", 0, 0.2361, 0.3669], ["Mn", "2b", 0, 0.5, 0.5], ["Ge", "4j", 0.5, 0, 0.3137]], "relaxed_in": "r²SCAN", "before_relaxation": {"source": "a calculated one from the Alexandria database", "space_group": "Immm", "cell": {"a": 4.521, "b": 5.998, "c": 12.942}, "sites": [["Ti", "4g", 0, 0.2586, 0], ["Ti", "4i", 0, 0, 0.1763], ["Ti", "8l", 0, 0.2357, 0.3646], ["Mn", "2b", 0, 0.5, 0.5], ["Ge", "4j", 0.5, 0, 0.3138]]}}, "values": {"formation_energy_eV_per_atom": -0.308, "energy_above_hull_meV_per_atom": 80, "cohesive_energy_eV_per_atom": 4.71, "band_gap_eV": 0.0, "states_at_fermi_level_per_eV_per_atom": 0.65, "unenhanced_sommerfeld_coefficient_mJ_per_K2_per_mol_of_atoms": 1.53, "density_g_per_cm3": 5.53, "volume_Å3_per_atom": 15.92, "magnetic_order": "antiferromagnetic", "kind_of_order_is_decided_in_this_method": true, "net_moment_μB_per_formula_unit": 0.0, "dimensions_of_bonding": 3, "is_polar": false, "nearest_neighbours_Å": {"Ti–Mn": 2.34, "Ti–Ge": 2.76, "Ti–Ti": 2.76}, "neighbours": {"Ti1": "2 Mn at 2.75 Å, 8 Ti at 2.76 to 3.11 Å and 2 Ge at 2.80 Å", "Ti2": "8 Ti (2 at 2.76, 4 at 2.82 and 2 at 2.83 Å), 4 Ge (2 at 2.87 and 2 at 2.99 Å) and 2 Mn at 3.22 Å", "Ti3": "1 Mn at 2.34 Å, 3 Ge (2 at 2.76 and 1 at 2.82 Å) and 8 Ti at 2.82 to 3.44 Å", "Mn": "12 Ti (4 at 2.34, 4 at 2.75 and 4 at 3.22 Å)", "Ge": "12 Ti at 2.76 to 2.99 Å [anticuboctahedron]"}, "lowest_mixture_of_other_formulas": [{"formula": "Ti2Ge", "space_group": "P-62m", "share_of_atoms": 0.545, "formation_energy_eV_per_atom": -0.67, "structure_is_from": "Alexandria"}, {"formula": "Ti", "share_of_atoms": 0.273}, {"formula": "TiMn", "space_group": "Pm-3m", "share_of_atoms": 0.182, "formation_energy_eV_per_atom": -0.124, "structure_is_by_analogy": true}], "energy_above_that_mixture_meV_per_atom": 80}, "run_times": {"relaxation_and_ground_state": ["The learned potential PET-OMat, first guess at the structure, which DFT may not use (11 atoms): 12 s on 4 vCPUs (AMD EPYC).", "r²SCAN single point, 10 runs (11 atoms): from 14 s (243 k-points, light settings) to 92 s (243 k-points, spin-polarised, light settings) on 4 vCPUs (AMD EPYC), summing to 9.1 min.", "r²SCAN single point, 18 runs (spin-polarised): from 9 s (11 atoms, 240 k-points, light settings) to 1.8 min (22 atoms, 240 k-points, light settings) on 16 vCPUs, summing to 11 min.", "r²SCAN relaxation, 5 runs (spin-polarised): from 24 s (11 atoms, 240 k-points, 5 steps) to 59 s (11 atoms, 192 k-points, 9 steps) on 16 vCPUs (AMD EPYC), summing to 3.1 min.", "r²SCAN single point, 6 runs (spin-polarised, light settings): from 33 s (11 atoms, 288 k-points) to 6.8 min (22 atoms, 216 k-points) on 16 vCPUs (AMD EPYC), summing to 22 min.", "r²SCAN single point with band energies (22 atoms, 270 k-points, bands at 147 k-points, spin-polarised): 93 s on 16 vCPUs (AMD EPYC).", "Together these used 11 vCPU-hours."]}}